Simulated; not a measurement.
{"material": "amorphous Ti₅₃N₂₅Cu₁₇Zr₅", "family": "amorphous metals", "design": {"base": "Ti", "second": "Zr", "second_percent": 5, "third": "Cu", "third_percent": 17, "fourth": "N", "fourth_percent": 25}, "nominal_atomic_percent": {"Cu": 17.0, "N": 25.0, "Ti": 53.0, "Zr": 5.0}, "method": "One cell of this glass, which learned potentials quenched from the melt and DFT then relaxed. One cell's values scatter about the glass's. Where there is nitrogen, springs keep its atoms from pairing while a cell is hot, so a real melt might lose that nitrogen as gas. So fast a quench leaves more disorder than a real glass has, and the composition may really crystallise or unmix. VASP then calculated the cells in r²SCAN at one k-point, without spin. A cell counts as relaxed if no force is over 0.15 eV/Å. For the moduli, our DFT code relaxed the atoms of this cell further, to a tolerance of 0.01 eV/Å, in r²SCAN at one k-point, at VASP's volume and with spin treated as in VASP. No atom moved by more than 0.03 Å. Our DFT code then relaxed the atoms again under each of six strains, at ±1%. A cell gives no moduli if an atom then moves by over 0.15 Å. One k-point is coarse for a metal, so a finer mesh could move the moduli either way. The moduli are Voigt's averages, an upper bound. Neighbours are counted within the mean of their solid-angle shells (but within 0.4 Å of the sum of their covalent radii for a pair with N), and their means are over the atoms. The mean bond length averages each kind of bond's median. The formation energy is from the elements' crystals and molecules, whose runs had their own cutoff and k-meshes, with no correction.", "check_against_measurements": {"summary": "Against measurements on amorphous metals, this method's mean error, and its root-mean-square error in a change, were: density 3% high and 9% (31 cases); Young's modulus 9% low and 17% (58 cases, and 2 with no value). Over amorphous materials of all sorts, they were 1% high and 2% for 50 bond lengths, and 1% high and 13% for 53 coordination numbers. No formation energy or thermal conductivity was compared. Magnetisations were compared almost only for alloys rich in Fe, Co and Ni. The spins start parallel, so a dilute alloy can keep a moment here and really be no ferromagnet, as Co₄₅Y₅₅ did, with 0.12 T. Moduli for which DFT relaxed the atoms under strain, as here, weren't compared with measurements. In those that were, a learned potential proposed how the atoms shift, which relaxes them less fully, and so gives stiffer values. So this record's method is probably further below measured moduli, on average, than that comparison shows.", "properties": {"density": {"bar": "missed, with an error in a change of 9%, against a bar of 5.5% and 80% for predicting no change", "least_change_taken_as_resolved": "10%"}, "Young's modulus": {"bar": "unchecked", "least_change_taken_as_resolved": "22%"}}}, "atoms_in_the_cell": {"Cu": 17, "N": 25, "Ti": 53, "Zr": 5}, "density_g_per_cm3": 5.552, "youngs_modulus_gpa": 132.969, "mean_coordination": 10.86, "mean_bond_length_angstrom": 2.661, "formation_energy_ev_per_atom": -0.826, "bulk_modulus_gpa": 145.752, "shear_modulus_gpa": 49.322, "failures": [], "structure_from_the_learned_potential": {"cubic_cell_side_angstrom": 10.985, "positions_angstrom": {"Cu": [[10.136, 9.976, 4.083], [6.751, 1.108, 1.258], [2.665, 2.905, 8.615], [4.986, 0.165, 10.534], [1.638, 1.043, 7.496], [0.541, 10.047, 1.892], [9.241, 0.226, 10.468], [3.501, 9.922, 9.213], [7.183, 6.531, 2.887], [0.193, 3.359, 1.206], [8.381, 8.423, 3.73], [4.609, 6.12, 5.298], [0.293, 0.896, 0.387], [1.913, 9.811, 0.043], [6.269, 5.096, 6.909], [2.316, 3.418, 0.119], [6.968, 9.841, 0.097]], "N": [[8.983, 0.036, 8.513], [7.578, 8.752, 7.402], [3.201, 6.108, 8.879], [4.471, 8.674, 2.338], [1.402, 8.265, 7.669], [9.271, 6.46, 6.773], [7.29, 9.848, 4.904], [7.645, 4.201, 5.773], [5.938, 0.325, 3.2], [9.977, 5.057, 4.048], [4.683, 1.897, 5.737], [3.429, 10.422, 4.745], [6.214, 0.42, 7.381], [9.319, 3.486, 9.337], [10.003, 6.437, 1.26], [5.405, 4.515, 10.307], [7.949, 4.544, 0.388], [8.772, 7.265, 9.829], [2.936, 6.106, 1.905], [0.452, 5.274, 7.614], [8.682, 1.434, 5.916], [4.795, 8.884, 6.445], [1.798, 4.867, 5.418], [2.877, 2.852, 3.75], [0.516, 6.573, 10.092]], "Ti": [[1.947, 1.67, 2.327], [9.535, 5.417, 10.377], [9.049, 10.179, 1.688], [1.076, 5.805, 1.04], [6.773, 2.371, 6.383], [2.56, 1.01, 10.164], [6.492, 8.199, 5.66], [10.929, 5.783, 5.685], [4.471, 4.538, 8.521], [7.827, 0.633, 4.095], [9.27, 4.556, 7.516], [3.567, 3.794, 5.563], [6.309, 9.385, 2.94], [9.208, 3.229, 5.009], [10.706, 8.167, 0.027], [6.241, 4.537, 4.295], [8.361, 5.918, 5.0], [5.793, 9.534, 8.182], [7.954, 10.692, 6.757], [3.37, 4.216, 2.35], [1.494, 5.079, 9.298], [8.373, 7.748, 1.066], [2.166, 7.767, 9.495], [8.671, 2.621, 0.294], [0.131, 2.72, 9.672], [2.961, 9.634, 6.836], [10.647, 7.098, 8.277], [2.79, 1.297, 5.121], [3.949, 8.509, 4.466], [6.217, 4.276, 1.369], [7.015, 0.89, 9.249], [8.501, 9.141, 9.175], [2.299, 6.272, 3.982], [4.823, 6.681, 2.471], [2.231, 6.287, 6.964], [7.221, 3.73, 9.386], [10.237, 1.491, 2.701], [0.836, 3.779, 3.916], [10.745, 0.964, 5.47], [4.708, 2.672, 10.882], [9.302, 1.866, 7.901], [4.782, 8.62, 0.213], [2.515, 8.089, 1.845], [5.322, 10.836, 5.456], [0.841, 8.361, 5.737], [4.625, 7.195, 7.772], [7.735, 6.839, 7.978], [9.196, 4.832, 2.207], [9.219, 8.353, 6.131], [0.938, 3.44, 6.814], [1.613, 10.133, 3.997], [4.417, 1.369, 7.713], [3.827, 5.805, 10.955]], "Zr": [[3.983, 10.783, 2.226], [10.635, 7.339, 3.139], [5.137, 2.238, 3.535], [6.644, 6.368, 10.485], [0.138, 10.138, 8.403]]}}, "structure_relaxed_by_dft": {"cubic_cell_side_angstrom": 10.978, "positions_angstrom": {"Cu": [[10.106, 9.945, 4.07], [6.642, 1.083, 1.239], [2.696, 2.945, 8.664], [4.961, 0.171, 10.487], [1.668, 1.081, 7.58], [0.546, 10.048, 1.859], [9.263, 0.19, 10.429], [3.382, 10.022, 9.136], [7.206, 6.484, 2.845], [0.128, 3.344, 1.223], [8.364, 8.383, 3.709], [4.575, 6.089, 5.222], [0.255, 0.915, 0.421], [1.947, 9.827, 0.046], [6.222, 5.1, 6.799], [2.312, 3.48, 0.145], [6.963, 9.872, 0.082]], "N": [[8.952, 0.019, 8.511], [7.538, 8.717, 7.411], [3.229, 6.107, 8.878], [4.497, 8.672, 2.292], [1.431, 8.27, 7.661], [9.245, 6.411, 6.811], [7.316, 9.845, 4.895], [7.576, 4.169, 5.656], [5.95, 0.312, 3.148], [9.967, 5.055, 4.047], [4.608, 1.917, 5.733], [3.411, 10.4, 4.725], [6.19, 0.453, 7.372], [9.307, 3.416, 9.378], [10.002, 6.459, 1.271], [5.425, 4.498, 10.341], [7.962, 4.486, 0.421], [8.74, 7.24, 9.84], [2.952, 6.115, 1.928], [0.503, 5.295, 7.623], [8.677, 1.448, 5.891], [4.782, 8.869, 6.426], [1.788, 4.879, 5.413], [2.858, 2.856, 3.74], [0.542, 6.605, 10.125]], "Ti": [[2.002, 1.698, 2.279], [9.553, 5.418, 10.414], [9.045, 10.233, 1.688], [1.094, 5.777, 1.08], [6.763, 2.381, 6.376], [2.549, 1.083, 10.26], [6.486, 8.193, 5.633], [10.913, 5.8, 5.695], [4.544, 4.564, 8.548], [7.794, 0.652, 4.07], [9.484, 4.57, 7.684], [3.527, 3.769, 5.551], [6.32, 9.362, 2.89], [9.239, 3.248, 5.089], [10.718, 8.206, 0.043], [6.218, 4.48, 4.215], [8.344, 5.905, 5.017], [5.714, 9.584, 8.123], [7.953, 10.683, 6.739], [3.405, 4.224, 2.348], [1.498, 5.094, 9.318], [8.4, 7.795, 1.036], [2.184, 7.784, 9.5], [8.669, 2.573, 0.289], [0.147, 2.722, 9.675], [2.933, 9.643, 6.773], [10.657, 7.12, 8.291], [2.709, 1.253, 5.069], [3.963, 8.507, 4.421], [6.196, 4.206, 1.39], [7.013, 0.904, 9.221], [8.478, 9.106, 9.177], [2.285, 6.326, 3.99], [4.849, 6.671, 2.456], [2.25, 6.252, 6.967], [7.248, 3.703, 9.394], [10.322, 1.462, 2.793], [0.873, 3.805, 3.913], [10.73, 0.85, 5.525], [4.665, 2.667, 10.877], [9.303, 1.857, 7.886], [4.76, 8.636, 0.163], [2.52, 8.088, 1.835], [5.306, 10.818, 5.432], [0.792, 8.364, 5.749], [4.607, 7.18, 7.673], [7.698, 6.797, 8.003], [9.162, 4.852, 2.2], [9.209, 8.337, 6.161], [0.984, 3.422, 6.822], [1.618, 10.034, 3.945], [4.362, 1.354, 7.689], [3.838, 5.819, 10.956]], "Zr": [[3.977, 10.782, 2.191], [10.637, 7.318, 3.132], [5.082, 2.203, 3.531], [6.683, 6.311, 10.592], [0.139, 10.128, 8.386]]}}, "run_times": ["tight r²SCAN relaxation in our DFT code, 5 runs (100 atoms): 30 to 97 s each on 16 vCPUs (AMD EPYC, Intel Xeon).", "r²SCAN relaxations in our DFT code at a strain of each sign, 15 runs (100 atoms): 72 to 223 s each on 16 vCPUs (AMD EPYC, Intel Xeon)."]}